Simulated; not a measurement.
{"formula": "Ag3VO4", "space_group": "Pmn2_1", "property": "band gap under pressure", "method": {"name": "r²SCAN, from cells of slightly less and more volume with the shape and atoms relaxed, at 0 K", "program": "dft", "known_error": "In our tests of r²SCAN on nine mostly stiff crystals without moments, the gap's dE/d ln V was on average 1.0 eV from the measured one and its dE/dP 7 meV per GPa, though a soft crystal's error per GPa can be many times that."}, "notes": ["The remaining notes are on the crystal's structure and ground state.", "r²SCAN puts Cu's and Ag's filled d levels too high, so such a compound's gap is typically 0.8 to 1.5 eV too narrow, and can close."], "caution": "Some of these results are doubtful; see the notes after them.", "values": {"gap_slope_with_pressure_meV_per_GPa": 16.2, "gap_slope_with_log_volume_eV": -1.06, "least_direct_gap_slope_with_log_volume_eV": -1.33, "hydrostatic_bulk_modulus_GPa": 65.4}, "structure": {"cell": {"a": 6.898, "b": 6.221, "c": 5.585}, "sites": [["Ag", "2a", 0, 0.1926, 0], ["Ag", "4b", 0.2163, 0.3015, 0.4676], ["V", "2a", 0, 0.8007, 0.468], ["O", "2a", 0, 0.0497, 0.6025], ["O", "2a", 0, 0.8276, 0.1629], ["O", "4b", 0.2044, 0.6613, 0.56]], "relaxed_in": "r²SCAN", "starting_structure": "a calculated one from the Open Quantum Materials Database"}, "ground_state": {"method": "r²SCAN", "program": "dft", "energy_above_hull_meV_per_atom": 34, "band_gap_eV": 1.15, "magnetic_order": "none"}, "notes_on_the_results": {"notes": ["With 2% less and more volume (steps of 0.02 in ln V), and the shape and atoms relaxed, the pressure changes by +1.35 and −1.26 GPa, which is a bulk modulus of 65.4 GPa. Each 1% of volume changes a by 0.12%, b by 0.38% and c by 0.51%.", "The r²SCAN gap changes by +19 meV when squeezed and by −24 meV when stretched, so dE/d ln V is −1.06 eV and dE/dP is 16.2 meV per GPa.", "The least direct gap changes by +30 meV when squeezed and by −24 meV when stretched, so its dE/d ln V is −1.33 eV and its dE/dP is 20.4 meV per GPa.", "In this method a strain lowers the structure's energy, so it is mechanically unstable, and these results are for it with its symmetry kept.", "The remaining notes are on the crystal's structure and ground state.", "The crystal lies 34 meV per atom above another structure of this formula, a measured one (COD 4001677) in space group C2/c."]}, "run_times": {"this_property": ["r²SCAN relaxation in a fixed cell, 8 runs (16 atoms, 160 k-points): from 14 s (2 steps) to 69 s (6 steps) on 16 vCPUs (Intel Xeon), summing to 4.8 min.", "r²SCAN single point with band energies, 3 runs (16 atoms, 48 k-points): from 38 s (bands at 43 k-points) to 41 s (bands at 42 k-points) on 4 vCPUs (Intel Xeon), summing to 2.0 min.", "Together these used 84 vCPU-minutes."]}}